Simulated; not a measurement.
{"series": "The hop of an interstitial K in crystals with a gap, at the charge +1", "what_changes": "the host", "about": "These values are gathered from the members' own records, and the series may have further members that aren't given here. A pair of members is compared in the methods that have both. The methods disagree on it if two put it in opposite orders, each by more than any stated margin, and it's otherwise too close to tell if one is within that margin. Signs are counted likewise. A percentage is null where the mean size is within the margin. Agreement between methods doesn't show that they're right.", "quantities": [{"quantity": "the migration volume, in Å³", "methods_and_checks": ["Plane-wave PAW DFT, from supercells' stresses, with each method on its own lattice. This kind missed its check against measurements. The main methods missed five measured migration volumes, all small, by 93% of their mean size on average. Only one was in a host with a gap, germanium, where r²SCAN has the right sign but over twice the size. No saddle's anisotropy was checked. A migration volume can depend on the supercell's size, mostly in oxides and Ge. In r²SCAN a larger supercell changed 13 of 77 migration volumes by over 10% and 0.5 Å³, with a median of 19% among those. Ten of them were among the 32 in oxides, and two among the five in Ge."], "members": [{"member": "3C-SiC", "note": "The atom that moves most is C. By the search, a change of spin on the way could lower the barrier.", "r²SCAN": 3.1, "HSE06": 3.2, "PBEsol": 3.1}, {"member": "4H-SiC", "HSE06": 0.4}, {"member": "SiGe ordered as zinc blende", "r²SCAN": 3.5, "HSE06": 3.5, "PBEsol": 3.2}, {"member": "anatase TiO2"}, {"member": "bixbyite In2O3"}, {"member": "bixbyite Sc2O3", "note": "The atom that moves most is Sc."}, {"member": "bixbyite Y2O3"}, {"member": "cuprite Cu2O"}, {"member": "diamond", "note": "The atom that moves most is C."}, {"member": "fluorite-type CaF2", "r²SCAN": 7.1, "HSE06": 9.2}, {"member": "germanium"}, {"member": "hexagonal La2O3"}, {"member": "monoclinic HfO2"}, {"member": "monoclinic ZrO2"}, {"member": "orthorhombic Si2N2O"}, {"member": "polar Hf0.5Zr0.5O2 with its cations ordered"}, {"member": "polar orthorhombic HfO2"}, {"member": "quartz-type GeO2"}, {"member": "rhombohedral LaAlO3"}, {"member": "rutile GeO2"}, {"member": "silicon"}, {"member": "wurtzite AlN", "r²SCAN": 4.3}, {"member": "wurtzite BeO", "note": "In its lowest form the added K has taken a site of Be, and the lattice nearby has made room for the Be that it ousted."}, {"member": "wurtzite GaN", "note": "The atom that moves most is Ga.", "r²SCAN": 0.0, "PBEsol": -0.1}, {"member": "wurtzite ZnO"}, {"member": "zinc-blende BAs", "r²SCAN": 1.0, "HSE06": 1.0, "PBEsol": 1.0}, {"member": "zinc-blende BN"}, {"member": "zinc-blende CdTe", "HSE06": 10.7, "DD-r²SCAN": 9.0}, {"member": "zinc-blende GaAs", "r²SCAN": 3.1, "HSE06": 3.1, "PBEsol": 1.6}, {"member": "zinc-blende GaSb", "r²SCAN": 6.5, "HSE06": 6.7, "PBEsol": 6.5}, {"member": "zinc-blende InP", "r²SCAN": 6.4, "HSE06": 6.5, "PBEsol": 6.2}, {"member": "zinc-blende ZnSe"}, {"member": "zircon-type HfSiO4"}, {"member": "zircon-type ZrSiO4"}, {"member": "α-Al2O3", "note": "In its lowest form the added K has taken a site of Al, and the atom between the sites is the Al that it ousted."}, {"member": "α-quartz", "note": "This volume depends on the supercell, as a larger one changed it by -0.5 Å³ in r²SCAN, or 4% of the host's volume per atom."}, {"member": "β-Ga2O3", "note": "The atom that moves most is Ga."}, {"member": "β-Si3N4", "r²SCAN": 0.1, "HSE06": 0.1, "PBEsol": 0.1}, {"member": "θ-Al2O3", "note": "The atom that moves most is Al."}]}]}